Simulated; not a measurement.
{"formula": "C14H12S6", "space_group": "C2/c", "property": "band gap under pressure", "method": {"name": "r²SCAN+rVV10, from cells of slightly less and more volume with the shape and atoms relaxed, at 0 K", "program": "dft", "known_error": "In our tests of r²SCAN on nine mostly stiff crystals without moments, the gap's dE/d ln V was on average 1.0 eV from the measured one and its dE/dP 7 meV per GPa, though a soft crystal's error per GPa can be many times that."}, "notes": ["Its molecules, chains or layers are only weakly bound to one another, so the modulus, and any slope per GPa, is rough.", "The remaining notes are on the crystal's structure and ground state.", "In a crystal of molecules, the gap in r²SCAN+rVV10 was typically 35 to 45% narrower than by G₀W₀ in our tests."], "values": {"gap_slope_with_pressure_meV_per_GPa": -107, "gap_slope_with_log_volume_eV": 1.24, "least_direct_gap_slope_with_log_volume_eV": 1.24, "hydrostatic_bulk_modulus_GPa": 11.6}, "structure": {"cell": {"a": 18.719, "b": 6.896, "c": 13.466, "beta": 119.53}, "sites": [["C", "8f", 0.028, 0.2373, 0.232], ["C", "8f", 0.0722, 0.2833, 0.9016], ["C", "8f", 0.0971, 0.2628, 0.1074], ["C", "8f", 0.1224, 0.2824, 0.0284], ["C", "8f", 0.162, 0.2673, 0.2229], ["C", "8f", 0.1804, 0.202, 0.6609], ["C", "8f", 0.238, 0.2912, 0.2341], ["H", "8f", 0.0074, 0.3022, 0.8759], ["H", "8f", 0.0784, 0.1474, 0.8645], ["H", "8f", 0.0901, 0.4018, 0.8645], ["H", "8f", 0.1348, 0.131, 0.6769], ["H", "8f", 0.1578, 0.3474, 0.628], ["H", "8f", 0.184, 0.1203, 0.5939], ["S", "8f", 0.0014, 0.2211, 0.4135], ["S", "8f", 0.1345, 0.2293, 0.3281], ["S", "8f", 0.2283, 0.3075, 0.1001]], "relaxed_in": "r²SCAN+rVV10", "starting_structure": "a measured one from the Crystallography Open Database"}, "ground_state": {"method": "r²SCAN+rVV10", "program": "dft", "energy_above_hull_meV_per_atom": 170, "band_gap_eV": 2.15, "magnetic_order": "none"}, "notes_on_the_results": {"notes": ["With 2% less and more volume (steps of 0.02 in ln V), and the shape and atoms relaxed, the pressure changes by +0.25 and −0.21 GPa, which is a bulk modulus of 11.6 GPa. Each 1% of volume changes a by 0.17%, b by 0.55% and c by 0.24%, and the angles too.", "The r²SCAN+rVV10 gap changes by −25 meV when squeezed and by +25 meV when stretched, so dE/d ln V is 1.24 eV and dE/dP is −106.8 meV per GPa.", "The gap stays direct, so the least direct gap has nearly the same slope.", "The remaining notes are on the crystal's structure and ground state.", "Its volume ends 6% smaller than in the measured structure from which it began. The calculation leaves out thermal and zero-point expansion."]}, "run_times": {"this_property": ["r²SCAN+rVV10 relaxation in a fixed cell, 9 runs (64 atoms, 60 k-points): from 13 s (2 steps) to 1.7 min (9 steps) on 16 vCPUs, summing to 9.1 min.", "r²SCAN+rVV10 single point with band energies, 3 runs (64 atoms, 24 k-points, bands at 26 k-points): 17 to 27 s each on 16 vCPUs, summing to 68 s.", "Together these used 2.7 vCPU-hours."]}}